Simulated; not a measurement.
{"formula": "CuBSeS", "space_group": "I2_12_12_1", "property": "Seebeck coefficient against doping and temperature", "of": {"carriers": "holes"}, "method": {"name": "Boltzmann equation at a constant relaxation time, on r²SCAN's bands with spin–orbit coupling", "program": "The DFT code and BoltzTraP2 26.3.1", "known_error": "In our only tests with gaps over 1 eV in r²SCAN, on three oxides and TiCoSb, whose gaps reach 2.2 eV, it fell short of all 14 measured coefficients, typically by a third."}, "notes": ["BoltzTraP2 interpolated the bands from 330 k-points that symmetry leaves distinct, and misses further points near the edges by about 1 meV.", "Each mass is that of one parabolic band with as many holes and the same conductivity or Seebeck coefficient.", "The values without an axis are for grains of all orientations side by side.", "While one sign of carrier conducts, the coefficient depends on how the relaxation time changes with energy, and not on its length. The second set of values has scattering in proportion to the density of states, which in doped crystals missed measurements by more, nearly always falling short, and sometimes had the wrong sign.", "Doping only moves the Fermi level in the static crystal's bands, which is crude at 10²¹ per cm³. Phonon drag and polarons are left out, and whether the crystal can be so doped or so heated isn't calculated.", "The remaining notes are on the crystal's structure and ground state.", "r²SCAN puts Cu's and Ag's filled d levels too high, so such a compound's gap is typically 0.6 to 1.1 eV too narrow, and can close."], "caution": "Some of these results are doubtful; see the notes after them.", "structure": {"cell": {"a": 5.032, "b": 5.237, "c": 9.355}, "sites": [["Cu", "4c", 0, 0.25, 0.1079], ["B", "4c", 0, 0.25, 0.6181], ["Se", "4a", 0.2905, 0, 0.25], ["S", "4b", 0.25, 0.5593, 0]], "relaxed_in": "r²SCAN", "starting_structure": "a calculated one from the Open Quantum Materials Database"}, "values": {"net_doping_per_cm3": [1e+18, 1e+19, 1e+20, 1e+21], "seebeck_coefficient_microvolt_per_K": {"300 K": [520, 331, 189, 102], "600 K": [705, 508, 320, 160], "900 K": [776, 578, 382, 196]}, "seebeck_coefficient_with_scattering_by_density_of_states_microvolt_per_K": {"300 K": [393, 203, 59, 17], "600 K": [544, 348, 165, 48], "900 K": [639, 442, 249, 91]}, "seebeck_coefficient_by_axis_microvolt_per_K": {"a": {"300 K": [522, 332, 186, 97], "600 K": [703, 506, 318, 161], "900 K": [779, 581, 386, 203]}, "b": {"300 K": [545, 355, 208, 108], "600 K": [720, 522, 332, 161], "900 K": [778, 580, 383, 193]}, "c": {"300 K": [497, 309, 172, 97], "600 K": [688, 492, 306, 156], "900 K": [768, 569, 374, 193]}}, "conductivity_over_relaxation_time_1e18_per_ohm_m_s": {"300 K": [0.034, 0.34, 3.0, 24], "600 K": [0.025, 0.25, 2.4, 20], "900 K": [0.018, 0.18, 1.8, 16]}, "conductivity_over_relaxation_time_by_axis_1e18_per_ohm_m_s": {"a": {"300 K": [0.035, 0.35, 3.2, 23], "600 K": [0.025, 0.25, 2.4, 20], "900 K": [0.019, 0.19, 1.8, 16]}, "b": {"300 K": [0.031, 0.31, 3.1, 29], "600 K": [0.027, 0.27, 2.7, 24], "900 K": [0.021, 0.21, 2.1, 19]}, "c": {"300 K": [0.036, 0.35, 2.9, 19], "600 K": [0.022, 0.22, 2.1, 16], "900 K": [0.015, 0.15, 1.5, 13]}}, "undoped_seebeck_coefficient_microvolt_per_K": {"900 K": -557}, "undoped_seebeck_coefficient_with_scattering_by_density_of_states_microvolt_per_K": {"900 K": -909}, "undoped_seebeck_coefficient_by_axis_microvolt_per_K": {"a": {"900 K": -487}, "b": {"900 K": -543}, "c": {"900 K": -640}}, "undoped_conductivity_over_relaxation_time_1e18_per_ohm_m_s": {"900 K": 0.00014}, "undoped_conductivity_over_relaxation_time_by_axis_1e18_per_ohm_m_s": {"a": {"900 K": 0.00012}, "b": {"900 K": 0.00015}, "c": {"900 K": 0.00013}}, "undoped_carriers_of_each_sign_per_cm3": {"900 K": 1800000000000000.0}, "fermi_level_below_the_valence_band_top_eV": {"300 K": [-0.08, -0.01, 0.06, 0.17], "600 K": [-0.25, -0.13, -0.01, 0.14], "900 K": [-0.47, -0.29, -0.11, 0.09]}, "conductivity_mass_in_electron_masses": {"300 K": [0.82, 0.84, 0.92, 1.2], "600 K": [1.1, 1.1, 1.2, 1.4], "900 K": [1.5, 1.5, 1.6, 1.8]}, "seebeck_mass_in_electron_masses": {"300 K": [1.2, 1.3, 1.9, 3.7], "600 K": [2.6, 2.6, 2.8, 3.3], "900 K": [3.0, 3.0, 3.0, 3.1]}, "highest_power_factor_over_relaxation_time_1e10_W_per_m_K2_s": {"300 K": 25, "600 K": 51, "900 K": 62}, "doping_at_that_power_factor_per_cm3": {"300 K": 1e+21, "600 K": 1e+21, "900 K": 1e+21}, "seebeck_coefficient_at_that_power_factor_microvolt_per_K": {"300 K": 103, "600 K": 160, "900 K": 196}, "gap_of_these_bands_eV": 1.82}, "ground_state": {"method": "r²SCAN", "program": "dft", "energy_above_hull_meV_per_atom": 37, "magnetic_order": "none"}, "notes_on_the_results": {"notes": ["The bands have a gap of 1.82 eV, against a gap of 1.84 eV without spin–orbit coupling.", "Within 0.3 eV of their top, the valence bands have maxima at Γ (one valley), at a point near k = (0, 0.35, 0.99) (2 valleys, in one spin–orbit branch, 0.10 eV lower), at a point near k = (0, 0.64, 0) (2 valleys, in one spin–orbit branch, 0.12 eV lower), at Γ (one valley, 0.13 eV lower) and further off at other points. Here k is in the reciprocal axes of the conventional cell. Valleys with a barrier of under 15 meV between them count as one. Where the coupling parts the spins, a valley that is named for a point may lie beside it.", "The undoped values hang on the gap, and the coefficient above all on the assumption that electrons and holes have the same relaxation time. At 900 K they hold only for a perfect crystal, since a real one's defects can outnumber so few carriers. At 900 K the coefficient can be tens of μV/K off, since the sums count no state over 18 kT from the Fermi level. At 300 and 600 K the gap is too wide for the sums to give them.", "The highest power factor is sought among the dopings of 10¹⁷ to 10²¹ per cm³ that give the coefficient the carriers' own sign, and leave the Fermi level within 0.5 eV of the gap. At 600 and 900 K it is still rising at one of those limits."]}, "run_times": {"this_property": ["r²SCAN+SOC single point with band energies, 3 runs (8 atoms, 75 k-points): from 13 s (bands at 58 k-points) to 24 s (bands at 153 k-points) on 16 vCPUs (AMD EPYC), summing to 59 s.", "BoltzTraP2, band interpolation and Boltzmann transport (8 atoms, 14 bands, 330 irreducible k-points): 10 s on 4 vCPUs (AMD EPYC).", "BoltzTraP2, band interpolation and search for valleys (8 atoms, 14 bands, 330 irreducible k-points): 5 s on 4 vCPUs (AMD EPYC).", "Together these used 17 vCPU-minutes."]}}